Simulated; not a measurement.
{"formula": "SrYB12", "space_group": "Fm-3m", "property": "relaxed structure and formation energy", "method": {"name": "r²SCAN", "program": "dft", "known_error": "On alloys and other crystals with few anions or none in our tests, it missed measured formation enthalpies by 0.05 eV per atom and volumes by 1.5% on average. Its competing phases and elements may have used any of our builds. Put on one zero, their energies agreed within 0.13 meV per atom in nine of ten, but about one magnetic run in fifty ended in another state."}, "notes": ["A learned potential took the relaxation's first steps, and DFT finished it. No distortion of lower symmetry was looked for, except any that an order of spins or orbitals brings, so the crystal may be unstable against one.", "The hull is built from a list of measured and predicted phases of these elements, in the same method. Most of those were relaxed by a learned potential and then loosely by DFT, which in a few left the potential's cell as it was.", "In our tests the cohesive energies of 22 transition metals missed by 0.4 eV per atom on average, and a compound carries its elements' errors in proportion.", "The states at the Fermi level are averaged over about 0.1 eV."], "values": {"formation_energy_eV_per_atom": -0.502, "energy_above_hull_meV_per_atom": 2, "cohesive_energy_eV_per_atom": 6.23, "band_gap_eV": 0.0, "states_at_fermi_level_per_eV_per_atom": 0.07, "unenhanced_sommerfeld_coefficient_mJ_per_K2_per_mol_of_atoms": 0.16, "density_g_per_cm3": 3.6, "volume_Å3_per_atom": 10.08, "magnetic_order": "none", "dimensions_of_bonding": 3, "is_polar": false, "nearest_neighbours_Å": {"B–B": 1.66, "Sr–B": 3.04, "Y–B": 3.04}, "neighbours": {"Sr": "24 B at 3.04 Å", "Y": "24 B at 3.04 Å", "B": "5 B (1 at 1.66 and 4 at 1.75 Å), 2 Sr at 3.04 Å and 2 Y at 3.04 Å"}, "lowest_mixture_of_other_formulas": [{"formula": "Sr3YB24", "space_group": "Pmmm", "share_of_atoms": 0.667, "formation_energy_eV_per_atom": -0.517, "structure_is_by_analogy": true}, {"formula": "YB4", "space_group": "P4/mbm", "share_of_atoms": 0.179, "formation_energy_eV_per_atom": -0.66, "structure_is_from": "the Materials Project"}, {"formula": "YB12", "space_group": "Fm-3m", "share_of_atoms": 0.155, "formation_energy_eV_per_atom": -0.265, "structure_is_from": "the Materials Project"}], "energy_above_that_mixture_meV_per_atom": 2}, "structure": {"cell": {"a": 8.266}, "sites": [["Sr", "4a", 0, 0, 0], ["Y", "4b", 0.5, 0.5, 0.5], ["B", "48g", 0.1003, 0.25, 0.25]], "relaxed_in": "r²SCAN", "before_relaxation": {"source": "a calculated one from the Alexandria database", "space_group": "Fm-3m", "cell": {"a": 8.29}, "sites": [["Sr", "4a", 0, 0, 0], ["Y", "4b", 0.5, 0.5, 0.5], ["B", "48g", 0.1003, 0.25, 0.25]]}}, "notes_on_the_results": {"notes": ["The formation energy is relative to fcc Sr (ferromagnetic in r²SCAN, unlike the real metal; the moments lower that metal by about 8 meV per Sr atom), hcp Y (ferromagnetic in r²SCAN, unlike the real metal; the moments lower that metal by about 40 meV per Y atom) and α-rhombohedral B.", "Another structure of this formula, one built by analogy with a form of SrSmB₁₂, in space group P4/mmm, lies 3 meV per atom below the crystal, which counts as a tie, and has nearly the same volume.", "No moments survive from a start with parallel spins."]}, "run_times": {"relaxation_and_ground_state": ["The learned potential PET-MAD, first guess at the structure, which DFT may not use (14 atoms): 12 s on 4 vCPUs (AMD EPYC).", "r²SCAN single point, 4 runs (14 atoms): from 5 s (4×4×4 k-mesh, spin-polarised) to 9 s (9×9×9 k-mesh) on 4 vCPUs (AMD EPYC), summing to 27 s.", "r²SCAN relaxation (14 atoms, 7×7×7 k-mesh, 6 steps): 8 s on 4 vCPUs (AMD EPYC).", "r²SCAN single point with band energies (14 atoms, 7×7×7 k-mesh, bands at 68 k-points): 6 s on 4 vCPUs (AMD EPYC).", "Together these used 3.5 vCPU-minutes."]}}